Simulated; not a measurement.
{"formula": "SrSnSi3O9", "space_group": "P-6c2", "property": "point defect", "of": {"defect": "Sb on Sn's site"}, "method": {"name": "DD-RSH-CAM supercell at one k-point, with the atoms held where r²SCAN left them after a search in PBEsol, and corrected for its size", "program": "VASP 6.6.1, with our DFT code for the band gap and the permittivities, and pydefect 0.10.1 for the correction", "known_error": "Seventeen donors' levels were 0.19 eV from measured ones on average, but the six deeper than 0.1 eV were 0.4 off and the worst 1.7."}, "notes": ["Charges from +1 to −1 were calculated, in a supercell of 84 atoms whose images lie 9.9 Å apart. There, at one mean-value k-point, away from Γ, VASP relaxed ten defect structures with PBEsol, and then, with r²SCAN, the best at each charge that the defect held. A relaxation stops, often at its first step in the second functional, once it is predicted to gain under 4 meV more in the first or 8 meV in the second, and that gain is counted. One that runs out of steps may have up to 50 meV left. The size correction (after Kumagai and Oba) uses a static permittivity of 7.2 to 7.6 by axis.", "VASP then ran DD-RSH-CAM on three of the defect's structures and on the perfect cell, with the atoms held. Those are the states that were stable in r²SCAN or might become so, and the hybrid hasn't tested any other charge. The valence-band top is the perfect cell's highest level, moved by r²SCAN's step from its k-point to the true top, and the gap of 8.3 eV is DD-RSH-CAM's by our DFT code. These values leave out spin–orbit coupling, which hardly changes the ground state's gap. DD-RSH-CAM's share of exact exchange falls from 100% at short range to 37% at long range, which is the inverse of the crystal's electronic permittivity, and is half way between at 0.3 Å.", "Only the nearest neighbours are listed, so longer bonds may be left out.", "In our tests on nine oxides of Zn, Cd or main-group metals, DD-RSH-CAM's gap was always wider than the measured one, by 0.7 eV on average. So this gap may be too wide, and levels may lie nearer one edge or both than is given.", "The remaining notes are on the crystal's structure and ground state.", "The gap in r²SCAN is typically 20 to 30% too narrow, by our tests."], "values": {"host_band_gap_eV": 8.3, "stable_charges": [1, -1], "transition_levels": [{"charges": "+1/-1", "above_valence_band_eV": 6.53, "below_conduction_band_eV": 1.77}]}, "structure": {"cell": {"a": 6.614, "c": 9.902}, "sites": [["Sr", "2a", 0, 0, 0], ["Sn", "2c", "1/3", "2/3", 0], ["Si", "6k", 0.4379, 0.0497, 0.25], ["O", "6k", 0.4157, 0.2852, 0.25], ["O", "12l", 0.0873, 0.3969, 0.1135]], "relaxed_in": "r²SCAN", "starting_structure": "a guess, made by putting other elements into another crystal's structure, and relaxing or resizing it with learned potentials"}, "ground_state": {"method": "r²SCAN", "program": "our DFT code", "energy_above_hull_meV_per_atom": 0, "magnetic_order": "none"}, "notes_on_the_results": {"notes": ["As the Fermi level rises through the gap, the defect's charge goes from +1 to −1. (+1/−1) lies 6.53 eV above the valence-band top and 1.77 eV below the conduction-band bottom. It takes more than one electron at once (negative U), and there the charge 0 lies 0.36 eV higher.", "Counting from the valence-band top, the study from r²SCAN's energies, in HSE06's gap of 5.7 eV, has (+1/−1) at 4.23 eV. That puts (+1/−1) 1.50 eV below HSE06's conduction-band bottom.", "At a charge of +1, it has 6 O at 1.97 Å, where Sn had 6 O at 2.05 Å. At a charge of −1, it has 6 O at 2.23 to 2.28 Å, where Sn had 6 O at 2.05 Å."]}, "run_times": {"this_property": ["Our DFT code, r²SCAN DFPT permittivity and Born charges with their ground state (28 atoms, 48 k-points, further k-points of its own for the field's response): 17 s on 16 vCPUs (AMD EPYC).", "Our DFT code, RPA@r²SCAN dielectric matrix at one q-point with its ground state (28 atoms, 4 k-points, 1,565 empty bands, 150 eV screening cutoff): 98 s on 16 vCPUs (Intel Xeon).", "Our DFT code, DD-RSH-CAM single point (28 atoms, 18 k-points): 77 s on 16 vCPUs (Intel Xeon).", "Our DFT code, DD-RSH-CAM's screened stand-in single point with band energies (28 atoms, 18 k-points, bands at 1 k-point): 63 s on 16 vCPUs (Intel Xeon).", "Our DFT code, r²SCAN single point (28 atoms, 48 k-points): 28 s on 4 vCPUs (Intel Xeon).", "Our DFT code, HSE06 single point with band energies (28 atoms, 18 k-points, bands at 1 k-point): 35 s on 16 vCPUs (AMD EPYC).", "Our DFT code, r²SCAN single point with band energies (28 atoms, 75 k-points, bands at 4 k-points): 21 s on 4 vCPUs (Intel Xeon).", "Our DFT code, r²SCAN DFPT Γ-point phonons, permittivity and Born charges with their ground state (28 atoms, 48 k-points, further k-points of its own for the field's response): 81 s on 16 vCPUs (AMD EPYC).", "pydefect, finite-size charge corrections, 11 runs: 2 to 3 s each on 4 vCPUs (AMD EPYC), summing to 30 s.", "Its runs, timed or not, include those on the perfect crystal, and the semilocal search for the defect's structures."]}}